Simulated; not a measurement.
{"formula": "BiGaZrO5", "space_group": "C2/c", "property": "Bader charges", "method": {"name": "r²SCAN, with Bader's analysis of the density", "program": "our DFT code", "known_error": "In our tests on over 100 crystals, our DFT code's and VASP's mean charges of an element differed by 0.01 e in the median, and by about 0.3 e at most, in perchlorates, where our DFT code's match a calculation with all the electrons."}, "notes": ["A Bader charge is not an oxidation state: in a salt it's usually smaller, and in an alloy it also counts how the atoms share the space.", "Our own script averages the atoms' charges, and gives any maximum of the density on a bond between two like atoms of a non-metal or metalloid to those atoms.", "The values leave out spin–orbit coupling.", "The remaining notes are on the crystal's structure and ground state.", "With spin–orbit coupling a gap in r²SCAN is usually too narrow, so it needn't be nearer the real one than the gap without."], "structure": {"cell": {"a": 6.82, "b": 9.336, "c": 7.478, "beta": 112.98}, "sites": [["Bi", "4e", 0, 0.3283, 0.25], ["Ga", "4e", 0, 0.6777, 0.25], ["Zr", "4a", 0, 0, 0], ["O", "4e", 0, 0.0904, 0.25], ["O", "8f", 0.1177, 0.2073, 0.6164], ["O", "8f", 0.1832, 0.4445, 0.9289]], "relaxed_in": "r²SCAN", "starting_structure": "a calculated one from the Alexandria database"}, "values": {"mean_charges_e": {"Bi": 2.02, "Ga": 1.93, "Zr": 2.7, "O": -1.33}, "mean_basin_volumes_Å3": {"Bi": 18.6, "Ga": 8.8, "Zr": 10.0, "O": 14.5}}, "ground_state": {"method": "r²SCAN", "program": "our DFT code", "energy_above_hull_meV_per_atom": 95, "magnetic_order": "none"}, "notes_on_the_results": {"notes": ["The remaining notes are on the crystal's structure and ground state.", "Without spin–orbit coupling, a wide gap in r²SCAN of an oxide of Bi is typically within about 10% of the measured edge of absorption."]}, "run_times": {"this_property": ["Our DFT code, r²SCAN single point with Bader charges (16 atoms, 175 k-points): 10 s on 16 vCPUs (AMD EPYC)."]}}